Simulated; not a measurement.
{"material": "amorphous SiO₂/largely crystalline HfO₂ with an oxide layer of 75% Sc and 25% Y", "family": "dipole layers between amorphous silica and largely crystalline hafnia", "design": {"dopant": "Y", "codopant": "Sc", "share": 75}, "added_cations_1e14_per_cm2": {"Sc": 5.44, "Y": 1.81}, "method": "Learned potentials made this structure. NEP89 quenched the two films, and PET-MAD relaxed them, and then, with every mass set to 25 u, melted the middle of the stack at 5000 K, held it at 3200 K for 4.5 ps, cooled it to 1400 K in 9 ps and then to 100 K, and relaxed it. r²SCAN at 500 eV (PAW, Γ point, dipole correction) then relaxed it for up to 12 steps, towards 0.12 eV/Å. Atoms tagged 0 stayed where the potentials put them, and those tagged 2 moved as one body. The undoped stacks' and crystalline oxides' values were calculated beforehand in the DFT code, with the same PAW files. A threshold shift is the vacuum step of a blank, which is the same stack with a layer of HfO₂, less this stack's.", "check_against_measurements": "This method missed its check: for six elements, differences between mean shifts were 0.32 V off, where 0.25 was allowed and predicting no change gives 0.44. That supports a large change's direction, and not its size. The other quantities are unchecked. Measured with Sc alone, in other stacks: −0.05 V for a whole film of its oxide, with fixed charge taken out (Adachi et al., ECS Transactions 11(4), 157, 2007). Measured with Y alone, in other stacks: −0.14 V for 0.1 nm of its oxide, and −0.22 V for 0.7 nm (Zheng et al., IEEE Transactions on Electron Devices, 2022).", "limits": "There is no silicon channel, gate metal or fixed charge, and the layer was put at the interface by hand. The potentials have no explicit long-range electrostatics. PET-MAD's energies favour large dipoles more than r²SCAN's do, so it probably exaggerates differences between layers. The slab's free faces can set its gap. The melt's height is fixed by an assumed volume for each oxide, which the added thickness mostly repeats.", "note": "This is one small glass. Its step scatters from glass to glass by 0.6 to 1.2 V, depending on the layer, so only the mean of many is a prediction. A state's shares are as the DFT code divides it among the atoms, and another division would give other shares.", "zero_of_the_shifts": "The blank only adds HfO₂ to HfO₂, which should shift nothing, yet its vacuum step lies 0.26 ± 0.05 V from that of the stack with no layer, for an unknown cause. So the zero of these shifts is unsure by about that much, and those from the blank were mostly more negative than the measured ones. This layer's mean shift is negative from the blank and positive from the stack with no layer, so the calculation doesn't show which way it moves a threshold.", "threshold_shift_of_all_cells_V": {"mean": -0.136, "standard_error": 0.066, "cells": 128, "mean_from_the_stack_with_no_layer": 0.129}, "r2SCAN": {"vacuum_step_hafnia_less_silica_eV": -2.296, "slab_gap_eV": 3.819, "highest_filled_state_shares": {"Si": 0.0, "O": 0.95, "Hf": 0.02, "Sc": 0.02, "Y": 0.01}, "lowest_empty_state_shares": {"Si": 0.0, "O": 0.4, "Hf": 0.6, "Sc": 0.0, "Y": 0.0}, "threshold_shift_V": 0.274, "largest_force_left_eV_per_angstrom": 0.115, "dopants": {"Sc": {"effective_coordination_number": 4.66, "oxygen_bond_angstrom": 2.061, "share_of_its_oxygens_on_Si": 0.6, "share_of_its_oxygens_on_Hf": 0.56}, "Y": {"effective_coordination_number": 5.24, "oxygen_bond_angstrom": 2.252, "share_of_its_oxygens_on_Si": 0.5, "share_of_its_oxygens_on_Hf": 0.4}}, "Si_O_Si_bridges": 39, "oxygens_on_one_Si": 18, "O_O_bonds": 0}, "structure_from_the_learned_potentials": {"cell_angstrom": [10.5, 10.5, 29.0], "elements": "Si O Si O Si O Si Si O O O Si O Si O O O Si O O O O Si O Si O O O O Si O O O O O O Si Si Si Si Si O O O O O Si O O O O O O O O O Si O O O Si Si O O O Si O Si O O Si Si O O Hf Hf O O Hf O Hf O O O O Hf Hf O Hf O Hf O O Hf O O O O O Hf O Hf O O O O Hf O O O O Hf O O Hf O O Hf Hf O O Hf O Hf Hf O Hf O O O Hf O O O Hf O O O O O O Hf Hf O O Sc Sc Sc Y O Sc O O O Sc Y O O Sc O O O O O", "tags": "01010000111111011111110110011001001011101000011110000010000101001101001012122112212112211222111221112121111122121111221112221212122122122212122211111111111111111111", "positions_angstrom": [[3.743, 9.258, 7.388], [5.602, 2.993, 11.105], [0.996, 9.025, 6.547], [3.676, 1.256, 10.994], [5.669, 6.847, 7.554], [3.729, 0.395, 7.602], [1.188, 6.043, 6.227], [9.689, 3.949, 5.996], [9.494, 8.976, 12.537], [1.268, 7.564, 10.343], [6.438, 3.71, 15.605], [8.721, 0.914, 9.407], [4.737, 1.628, 16.343], [1.449, 3.981, 11.004], [6.398, 7.084, 8.979], [7.497, 3.482, 12.824], [9.946, 5.816, 13.671], [6.391, 4.261, 11.891], [0.394, 4.672, 10.009], [7.178, 10.033, 11.949], [4.47, 7.462, 14.058], [0.717, 2.616, 11.433], [3.985, 4.706, 6.349], [9.434, 1.26, 13.233], [2.627, 0.167, 11.647], [5.349, 4.508, 5.423], [6.988, 3.467, 7.257], [8.679, 1.865, 10.68], [1.875, 7.805, 13.868], [10.188, 5.199, 8.662], [9.614, 4.097, 7.623], [1.618, 0.779, 12.828], [8.946, 6.193, 8.946], [3.477, 3.138, 6.587], [1.448, 4.994, 12.357], [4.702, 2.614, 8.669], [0.714, 4.72, 13.819], [8.37, 9.154, 11.342], [4.225, 2.633, 10.269], [4.295, 1.884, 7.284], [3.346, 8.561, 13.803], [2.595, 9.152, 6.239], [4.532, 5.652, 7.599], [8.241, 4.316, 5.291], [0.747, 9.041, 8.157], [2.96, 3.702, 10.46], [8.743, 5.985, 14.912], [8.072, 7.585, 10.968], [8.886, 9.864, 9.947], [8.18, 1.117, 6.252], [0.695, 7.567, 5.88], [9.844, 1.242, 8.262], [0.072, 10.287, 6.058], [0.232, 5.026, 5.41], [1.733, 10.116, 10.416], [2.716, 5.594, 5.824], [6.854, 4.629, 6.105], [5.634, 1.477, 6.472], [7.288, 1.22, 8.663], [3.373, 9.403, 12.363], [9.772, 1.103, 6.61], [0.382, 1.862, 12.829], [5.046, 8.304, 7.052], [3.22, 8.6, 8.781], [7.112, 5.175, 10.73], [7.614, 6.475, 9.882], [6.85, 6.189, 6.615], [1.724, 8.791, 9.435], [0.929, 5.877, 7.838], [10.278, 2.436, 5.812], [5.227, 3.201, 16.5], [7.044, 1.832, 7.167], [10.371, 1.384, 20.007], [3.13, 3.108, 21.697], [6.457, 9.899, 19.832], [1.882, 6.6, 23.283], [5.985, 4.854, 23.707], [8.514, 9.761, 17.366], [1.293, 9.998, 19.691], [0.735, 4.851, 23.709], [1.882, 3.102, 23.283], [2.966, 3.056, 18.258], [8.38, 3.102, 21.697], [3.042, 10.269, 17.937], [5.49, 7.473, 17.242], [9.793, 8.35, 22.179], [7.132, 3.102, 23.284], [0.556, 0.024, 17.918], [1.408, 2.926, 19.706], [0.737, 8.351, 23.703], [4.544, 8.354, 22.179], [5.659, 10.104, 21.893], [0.518, 6.258, 17.699], [4.122, 1.382, 18.489], [9.076, 4.582, 15.685], [0.737, 1.353, 23.706], [8.379, 6.605, 21.696], [7.395, 8.228, 19.295], [3.575, 9.835, 14.88], [6.892, 2.885, 19.685], [3.178, 4.856, 23.655], [0.917, 6.642, 19.615], [0.408, 6.599, 21.893], [1.465, 5.128, 15.192], [4.815, 8.552, 20.071], [10.34, 8.402, 20.126], [7.449, 8.066, 17.081], [9.511, 5.344, 19.903], [0.41, 3.103, 21.893], [3.128, 10.102, 21.695], [7.248, 6.176, 14.451], [9.794, 4.85, 22.18], [1.651, 4.856, 20.076], [2.49, 8.169, 16.685], [1.907, 10.256, 16.203], [2.262, 8.162, 19.353], [8.429, 1.356, 23.655], [1.88, 10.101, 23.28], [7.653, 6.269, 19.773], [5.278, 1.361, 20.126], [5.504, 10.097, 18.064], [9.794, 1.353, 22.179], [5.986, 1.352, 23.708], [7.13, 6.603, 23.282], [9.23, 1.046, 18.02], [3.179, 8.352, 23.654], [4.043, 8.461, 18.16], [3.178, 1.354, 23.648], [6.417, 4.805, 20.105], [8.426, 4.854, 23.652], [4.544, 4.854, 22.18], [2.496, 1.211, 19.867], [8.429, 8.353, 23.655], [8.378, 10.104, 21.698], [2.061, 3.509, 16.51], [5.658, 3.103, 21.895], [3.129, 6.603, 21.696], [5.987, 8.355, 23.706], [4.015, 4.219, 16.066], [0.406, 10.102, 21.893], [8.994, 1.542, 16.076], [4.546, 1.352, 22.177], [7.132, 10.103, 23.284], [5.658, 6.605, 21.892], [9.184, 7.341, 15.706], [8.048, 2.827, 14.848], [0.935, 7.336, 15.901], [7.498, 1.478, 12.169], [0.471, 7.439, 12.243], [6.901, 9.127, 15.407], [5.568, 0.045, 15.256], [0.44, 3.132, 13.921], [5.595, 3.026, 18.113], [5.287, 4.99, 12.784], [9.472, 4.724, 17.753], [8.852, 10.067, 14.804], [1.941, 1.73, 15.844], [7.989, 6.16, 17.816], [5.327, 5.762, 14.55], [8.39, 3.129, 18.434], [0.373, 9.365, 15.408], [6.911, 1.128, 14.271], [0.502, 3.3, 17.862], [7.692, 0.937, 19.404]]}, "structure_after_r2SCAN": {"cell_angstrom": [10.5, 10.5, 29.0], "elements": "Si O Si O Si O Si Si O O O Si O Si O O O Si O O O O Si O Si O O O O Si O O O O O O Si Si Si Si Si O O O O O Si O O O O O O O O O Si O O O Si Si O O O Si O Si O O Si Si O O Hf Hf O O Hf O Hf O O O O Hf Hf O Hf O Hf O O Hf O O O O O Hf O Hf O O O O Hf O O O O Hf O O Hf O O Hf Hf O O Hf O Hf Hf O Hf O O O Hf O O O Hf O O O O O O Hf Hf O O Sc Sc Sc Y O Sc O O O Sc Y O O Sc O O O O O", "tags": "01010000111111011111110110011001001011101000011110000010000101001101001012122112212112211222111221112121111122121111221112221212122122122212122211111111111111111111", "positions_angstrom": [[3.743, 9.258, 7.388], [5.653, 3.026, 11.103], [0.996, 9.025, 6.547], [3.665, 1.344, 10.905], [5.669, 6.847, 7.554], [3.729, 0.395, 7.602], [1.188, 6.043, 6.227], [9.689, 3.949, 5.996], [9.497, 9.107, 12.489], [1.262, 7.524, 10.273], [6.729, 3.952, 15.403], [8.726, 0.923, 9.388], [4.953, 1.905, 16.106], [1.586, 4.086, 10.902], [6.398, 7.084, 8.979], [7.623, 3.585, 12.71], [10.153, 6.004, 13.448], [6.454, 4.324, 11.84], [0.428, 4.675, 9.977], [7.166, 10.143, 11.884], [4.749, 7.638, 13.898], [0.938, 2.672, 11.326], [3.985, 4.706, 6.349], [9.567, 1.432, 13.114], [2.684, 0.237, 11.575], [5.349, 4.508, 5.423], [6.988, 3.467, 7.257], [8.757, 1.909, 10.63], [2.146, 7.955, 13.743], [10.188, 5.199, 8.662], [9.614, 4.097, 7.623], [1.709, 0.84, 12.791], [8.946, 6.193, 8.946], [3.477, 3.138, 6.587], [1.66, 5.102, 12.216], [4.702, 2.614, 8.669], [0.894, 4.886, 13.639], [8.338, 9.215, 11.313], [4.281, 2.705, 10.243], [4.295, 1.884, 7.284], [3.615, 8.709, 13.652], [2.595, 9.152, 6.239], [4.532, 5.652, 7.599], [8.241, 4.316, 5.291], [0.747, 9.041, 8.157], [3.093, 3.842, 10.361], [8.971, 6.199, 14.684], [8.046, 7.647, 10.961], [8.884, 9.877, 9.911], [8.18, 1.117, 6.252], [0.695, 7.567, 5.88], [9.844, 1.242, 8.262], [0.072, 10.287, 6.058], [0.232, 5.026, 5.41], [1.71, 10.068, 10.457], [2.716, 5.594, 5.824], [6.854, 4.629, 6.105], [5.634, 1.477, 6.472], [7.288, 1.22, 8.663], [3.554, 9.526, 12.217], [9.772, 1.103, 6.61], [0.524, 1.99, 12.725], [5.046, 8.304, 7.052], [3.22, 8.6, 8.781], [7.139, 5.209, 10.669], [7.633, 6.525, 9.87], [6.85, 6.189, 6.615], [1.729, 8.777, 9.415], [0.929, 5.877, 7.838], [10.278, 2.436, 5.812], [5.501, 3.451, 16.26], [7.044, 1.832, 7.167], [10.709, 1.649, 19.724], [3.575, 3.369, 21.386], [6.785, 10.15, 19.467], [2.326, 6.861, 22.972], [6.429, 5.116, 23.396], [8.784, 9.989, 17.111], [1.667, 10.234, 19.406], [1.179, 5.112, 23.399], [2.326, 3.364, 22.972], [3.265, 3.311, 17.984], [8.824, 3.363, 21.387], [3.34, 10.485, 17.714], [5.781, 7.626, 17.016], [10.238, 8.611, 21.868], [7.576, 3.364, 22.973], [0.862, 0.242, 17.664], [1.725, 3.194, 19.409], [1.182, 8.612, 23.393], [4.988, 8.616, 21.868], [6.103, 10.365, 21.583], [0.814, 6.472, 17.426], [4.394, 1.636, 18.217], [9.321, 4.802, 15.454], [1.181, 1.614, 23.395], [8.823, 6.867, 21.386], [7.719, 8.451, 19.03], [3.86, 10.005, 14.704], [7.196, 3.131, 19.395], [3.622, 5.117, 23.345], [1.243, 6.88, 19.314], [0.852, 6.86, 21.583], [1.677, 5.308, 14.986], [5.169, 8.827, 19.763], [10.691, 8.659, 19.817], [7.735, 8.246, 16.828], [9.868, 5.588, 19.612], [0.854, 3.364, 21.582], [3.572, 10.363, 21.385], [7.48, 6.39, 14.239], [10.239, 5.112, 21.869], [2.002, 5.116, 19.789], [2.76, 8.374, 16.479], [2.177, 10.464, 15.967], [2.615, 8.376, 19.117], [8.873, 1.617, 23.344], [2.325, 10.362, 22.97], [7.991, 6.51, 19.52], [5.599, 1.586, 19.815], [5.82, 10.319, 17.677], [10.239, 1.614, 21.869], [6.43, 1.614, 23.398], [7.574, 6.865, 22.971], [9.551, 1.275, 17.778], [3.623, 8.614, 23.343], [4.338, 8.659, 17.883], [3.623, 1.616, 23.338], [6.74, 5.057, 19.834], [8.87, 5.115, 23.341], [4.988, 5.115, 21.869], [2.812, 1.478, 19.605], [8.874, 8.614, 23.345], [8.823, 10.365, 21.387], [2.347, 3.708, 16.226], [6.102, 3.364, 21.584], [3.573, 6.864, 21.386], [6.431, 8.617, 23.395], [4.296, 4.485, 15.832], [0.85, 10.363, 21.583], [9.34, 1.776, 15.871], [4.991, 1.614, 21.867], [7.577, 10.364, 22.974], [6.102, 6.866, 21.581], [9.446, 7.544, 15.478], [8.339, 3.018, 14.646], [1.202, 7.548, 15.679], [7.546, 1.582, 12.098], [0.621, 7.736, 12.201], [7.158, 9.268, 15.183], [5.836, 0.209, 15.189], [0.558, 3.308, 13.771], [5.877, 3.284, 17.867], [5.374, 5.047, 12.753], [9.777, 4.946, 17.486], [9.088, 10.249, 14.652], [2.217, 1.929, 15.576], [8.286, 6.359, 17.573], [5.566, 5.939, 14.449], [8.7, 3.368, 18.172], [0.646, 9.56, 15.195], [7.154, 1.304, 14.22], [0.803, 3.521, 17.582], [8.01, 1.194, 19.148]]}, "run_times": ["melt and quench of 2 cells with the learned potential PET-MAD, 64 runs (164 atoms): 3,015 to 5,520 s each on 4 vCPUs (AMD EPYC, Intel Xeon).", "r²SCAN relaxation, 128 runs (164 atoms): 101 to 997 s each on 16 vCPUs (AMD EPYC, Intel Xeon).", "HSE06 single point, 4 runs (164 atoms): 421 to 898 s each on 16 vCPUs (AMD EPYC, Intel Xeon)."]}